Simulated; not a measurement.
{"series": "Responses to fields and strains: ZrO2 with 1 Ba on cation sites and 1 anion vacancy, in a cell of 32 formula units, as a (111) film", "what_changes": "the strain", "about": "These values are gathered from the members' own records, and the series may have further members that aren't given here. A pair of members is compared in the methods that have both. The methods disagree on it if two put it in opposite orders, each by more than any stated margin, and it's otherwise too close to tell if one is within that margin. Signs are counted likewise. A percentage is null where the mean size is within the margin. Agreement between methods doesn't show that they're right.", "quantities": [{"quantity": "the polar phase's static permittivity normal to the film", "methods_and_checks": ["DFT, for one domain at 0 K, from structures that the learned potential PET-MAD proposed. Each functional has its own relaxations. Against measurements, the static permittivity of stress-free cells in r²SCAN+rVV10 had errors of −31 to +145% (8 values) in HfO2 and its alloys and −11 to +27% (6 values) in ZrO2 and its alloys."], "members": [{"member": "-3%", "r²SCAN+rVV10": 26.0, "r²SCAN": 27.2, "PBEsol": 27.5, "LDA": 25.3}, {"member": "-2%", "r²SCAN+rVV10": 25.6, "r²SCAN": 26.6, "PBEsol": 27.0, "LDA": 25.1}, {"member": "-1%", "r²SCAN+rVV10": 25.4, "r²SCAN": 26.4, "PBEsol": 26.8, "LDA": 25.0}, {"member": "0%", "r²SCAN+rVV10": 25.5, "r²SCAN": 26.4, "PBEsol": 26.9, "LDA": 25.0}, {"member": "1%", "r²SCAN+rVV10": 25.7, "r²SCAN": 26.7, "PBEsol": 27.1, "LDA": 25.2}, {"member": "2%", "r²SCAN+rVV10": 26.5, "r²SCAN": 27.6, "PBEsol": 28.0, "LDA": 26.0}, {"member": "3%", "r²SCAN+rVV10": 29.5, "r²SCAN": 32.1, "PBEsol": 31.2, "LDA": 29.1}], "agreement": {"margin": 0.3, "all methods": {"on_each_member's_sign": {"agree": 7, "disagree": 0}, "on_each_pair's_order": {"agree": 11, "disagree": 0, "too_close_to_tell": 10}}, "r²SCAN against r²SCAN+rVV10": {"on_each_member's_sign": {"agree": 7, "disagree": 0}, "on_each_pair's_order": {"agree": 14, "disagree": 0, "too_close_to_tell": 7}, "mean_difference": 1.26, "mean_absolute_difference_as_percent_of_the_mean_size": 4.8, "mean_absolute_difference_in_changes_between_members_as_percent_of_their_mean_size": 38.1}, "PBEsol against r²SCAN+rVV10": {"on_each_member's_sign": {"agree": 7, "disagree": 0}, "on_each_pair's_order": {"agree": 14, "disagree": 0, "too_close_to_tell": 7}, "mean_difference": 1.47, "mean_absolute_difference_as_percent_of_the_mean_size": 5.6, "mean_absolute_difference_in_changes_between_members_as_percent_of_their_mean_size": 8.2}, "LDA against r²SCAN+rVV10": {"on_each_member's_sign": {"agree": 7, "disagree": 0}, "on_each_pair's_order": {"agree": 11, "disagree": 0, "too_close_to_tell": 10}, "mean_difference": -0.5, "mean_absolute_difference_as_percent_of_the_mean_size": 1.9, "mean_absolute_difference_in_changes_between_members_as_percent_of_their_mean_size": 7.5}}}, {"quantity": "the polar phase's e33, in C/m²", "methods_and_checks": ["DFT, for one domain at 0 K, from structures that the learned potential PET-MAD proposed. Each functional has its own relaxations. Signs are for an axis along the polarisation, as counted from the fluorite structure. This quantity wasn't checked against measurements in HfO2 or ZrO2."], "members": [{"member": "-3%", "r²SCAN+rVV10": -2.89, "r²SCAN": -2.6, "PBEsol": -2.88, "LDA": -3.26}, {"member": "-2%", "r²SCAN+rVV10": -2.35, "r²SCAN": -2.01, "PBEsol": -2.26, "LDA": -2.72}, {"member": "-1%", "r²SCAN+rVV10": -1.94, "r²SCAN": -1.66, "PBEsol": -1.83, "LDA": -2.23}, {"member": "0%", "r²SCAN+rVV10": -1.65, "r²SCAN": -1.44, "PBEsol": -1.56, "LDA": -1.86}, {"member": "1%", "r²SCAN+rVV10": -1.5, "r²SCAN": -1.37, "PBEsol": -1.42, "LDA": -1.62}, {"member": "2%", "r²SCAN+rVV10": -1.51, "r²SCAN": -1.5, "PBEsol": -1.43, "LDA": -1.51}, {"member": "3%", "r²SCAN+rVV10": -1.86, "r²SCAN": -2.38, "PBEsol": -1.81, "LDA": -1.67}], "agreement": {"margin": 0.015, "all methods": {"on_each_member's_sign": {"agree": 7, "disagree": 0}, "on_each_pair's_order": {"agree": 16, "disagree": 5}}, "r²SCAN against r²SCAN+rVV10": {"on_each_member's_sign": {"agree": 7, "disagree": 0}, "on_each_pair's_order": {"agree": 17, "disagree": 3, "too_close_to_tell": 1}, "mean_difference": 0.106, "mean_absolute_difference_as_percent_of_the_mean_size": 13.0, "mean_absolute_difference_in_changes_between_members_as_percent_of_their_mean_size": 53.6}, "PBEsol against r²SCAN+rVV10": {"on_each_member's_sign": {"agree": 7, "disagree": 0}, "on_each_pair's_order": {"agree": 20, "disagree": 0, "too_close_to_tell": 1}, "mean_difference": 0.0729, "mean_absolute_difference_as_percent_of_the_mean_size": 3.7, "mean_absolute_difference_in_changes_between_members_as_percent_of_their_mean_size": 6.4}, "LDA against r²SCAN+rVV10": {"on_each_member's_sign": {"agree": 7, "disagree": 0}, "on_each_pair's_order": {"agree": 19, "disagree": 1, "too_close_to_tell": 1}, "mean_difference": -0.167, "mean_absolute_difference_as_percent_of_the_mean_size": 11.3, "mean_absolute_difference_in_changes_between_members_as_percent_of_their_mean_size": 42.2}}}, {"quantity": "the polar phase's d33 with its plane clamped, in pm/V", "methods_and_checks": ["DFT, for one domain at 0 K, from structures that the learned potential PET-MAD proposed. Each functional has its own relaxations. Signs are for an axis along the polarisation, as counted from the fluorite structure. This quantity wasn't checked against measurements in HfO2 or ZrO2."], "members": [{"member": "-3%", "r²SCAN+rVV10": -5.2, "r²SCAN": -6.19, "PBEsol": -5.72, "LDA": -4.92}, {"member": "-2%", "r²SCAN+rVV10": -4.3, "r²SCAN": -4.72, "PBEsol": -4.43, "LDA": -4.1}, {"member": "-1%", "r²SCAN+rVV10": -3.54, "r²SCAN": -3.81, "PBEsol": -3.51, "LDA": -3.25}, {"member": "0%", "r²SCAN+rVV10": -2.9, "r²SCAN": -3.17, "PBEsol": -2.79, "LDA": -2.46}, {"member": "1%", "r²SCAN+rVV10": -2.31, "r²SCAN": -2.61, "PBEsol": -2.12, "LDA": -1.71}, {"member": "2%", "r²SCAN+rVV10": -1.57, "r²SCAN": -1.91, "PBEsol": -1.3, "LDA": -0.74}, {"member": "3%", "r²SCAN+rVV10": 0.37, "r²SCAN": 0.15, "PBEsol": 0.93, "LDA": 1.96}], "agreement": {"margin": 0.05, "all methods": {"on_each_member's_sign": {"agree": 7, "disagree": 0}, "on_each_pair's_order": {"agree": 21, "disagree": 0}}, "r²SCAN against r²SCAN+rVV10": {"on_each_member's_sign": {"agree": 7, "disagree": 0}, "on_each_pair's_order": {"agree": 21, "disagree": 0}, "mean_difference": -0.401, "mean_absolute_difference_as_percent_of_the_mean_size": 13.9, "mean_absolute_difference_in_changes_between_members_as_percent_of_their_mean_size": 11.5}, "PBEsol against r²SCAN+rVV10": {"on_each_member's_sign": {"agree": 7, "disagree": 0}, "on_each_pair's_order": {"agree": 21, "disagree": 0}, "mean_difference": 0.0729, "mean_absolute_difference_as_percent_of_the_mean_size": 9.0, "mean_absolute_difference_in_changes_between_members_as_percent_of_their_mean_size": 17.9}, "LDA against r²SCAN+rVV10": {"on_each_member's_sign": {"agree": 7, "disagree": 0}, "on_each_pair's_order": {"agree": 21, "disagree": 0}, "mean_difference": 0.604, "mean_absolute_difference_as_percent_of_the_mean_size": 21.0, "mean_absolute_difference_in_changes_between_members_as_percent_of_their_mean_size": 23.8}}}, {"quantity": "the tetragonal phase's static permittivity normal to the film, with its fourfold axis at about 55° to the film's normal", "methods_and_checks": ["DFT, for one domain at 0 K, from structures that the learned potential PET-MAD proposed. Each functional has its own relaxations. Against measurements, the static permittivity of stress-free cells in r²SCAN+rVV10 had errors of −31 to +145% (8 values) in HfO2 and its alloys and −11 to +27% (6 values) in ZrO2 and its alloys."], "members": [{"member": "-3%", "note": "In every method the tetragonal cell has distorted with the cell's own period, and only 18 to 26% of the Hf and Zr that could have eight bonds keep them. That can halve its permittivity.", "r²SCAN+rVV10": 53.5, "r²SCAN": 47.3, "PBEsol": 45.8, "LDA": 49.9}, {"member": "-2%", "note": "In r²SCAN+rVV10, r²SCAN and PBEsol the tetragonal cell has distorted with the cell's own period, and only 37 to 63% of the Hf and Zr that could have eight bonds keep them. That can halve its permittivity. The other methods are in a less distorted form.", "r²SCAN+rVV10": 40.0, "r²SCAN": 40.2, "PBEsol": 40.6, "LDA": 45.1}, {"member": "-1%", "note": "In r²SCAN the tetragonal cell has distorted with the cell's own period, and only 70% of the Hf and Zr that could have eight bonds keep them. That can halve its permittivity. The other methods are in a less distorted form. The tetragonal phase's ions don't respond linearly to fields of ±1 MV/cm in r²SCAN+rVV10, so its linear values may hold only for much smaller ones.", "r²SCAN+rVV10": 66.5, "r²SCAN": 39.3, "PBEsol": 76.1, "LDA": 63.4}, {"member": "0%", "note": "Its own record lists a doubt. The tetragonal phase's ions don't respond linearly to fields of ±1 MV/cm in r²SCAN+rVV10, so its linear values may hold only for much smaller ones.", "r²SCAN+rVV10": 52.5, "r²SCAN": 55.8, "PBEsol": 53.1, "LDA": 44.8}, {"member": "1%", "note": "In every method the tetragonal cell has distorted with the cell's own period, and only 41 to 44% of the Hf and Zr that could have eight bonds keep them. That can halve its permittivity.", "r²SCAN+rVV10": 30.5, "r²SCAN": 31.8, "PBEsol": 32.0, "LDA": 29.7}, {"member": "2%", "note": "In every method the tetragonal cell has distorted with the cell's own period, and only 33 to 44% of the Hf and Zr that could have eight bonds keep them. That can halve its permittivity.", "r²SCAN+rVV10": 28.8, "r²SCAN": 28.9, "PBEsol": 32.8, "LDA": 41.0}, {"member": "3%", "note": "In every method the tetragonal cell has distorted with the cell's own period, and only 7 to 22% of the Hf and Zr that could have eight bonds keep them. That can halve its permittivity. The tetragonal phase's ions don't respond linearly to fields of ±1 MV/cm in r²SCAN+rVV10, so its linear values may hold only for much smaller ones.", "r²SCAN+rVV10": 27.1, "r²SCAN": 25.9, "PBEsol": 26.7, "LDA": 25.7}], "agreement": {"margin": 0.5, "all methods": {"on_each_member's_sign": {"agree": 7, "disagree": 0}, "on_each_pair's_order": {"agree": 15, "disagree": 5, "too_close_to_tell": 1}}, "r²SCAN against r²SCAN+rVV10": {"on_each_member's_sign": {"agree": 7, "disagree": 0}, "on_each_pair's_order": {"agree": 17, "disagree": 4}, "mean_difference": -4.24, "mean_absolute_difference_as_percent_of_the_mean_size": 13.2, "mean_absolute_difference_in_changes_between_members_as_percent_of_their_mean_size": 56.9}, "PBEsol against r²SCAN+rVV10": {"on_each_member's_sign": {"agree": 7, "disagree": 0}, "on_each_pair's_order": {"agree": 19, "disagree": 2}, "mean_difference": 1.17, "mean_absolute_difference_as_percent_of_the_mean_size": 8.2, "mean_absolute_difference_in_changes_between_members_as_percent_of_their_mean_size": 32.5}, "LDA against r²SCAN+rVV10": {"on_each_member's_sign": {"agree": 7, "disagree": 0}, "on_each_pair's_order": {"agree": 19, "disagree": 1, "too_close_to_tell": 1}, "mean_difference": 0.1, "mean_absolute_difference_as_percent_of_the_mean_size": 11.3, "mean_absolute_difference_in_changes_between_members_as_percent_of_their_mean_size": 41.9}}}, {"quantity": "the monoclinic phase's static permittivity normal to the film, with its long axis (when stress-free) at about 55° to the film's normal, its twofold axis at about 55° to the film's normal and the normal within its obtuse angle", "methods_and_checks": ["DFT, for one domain at 0 K, from structures that the learned potential PET-MAD proposed. Each functional has its own relaxations. Against measurements, the static permittivity of stress-free cells in r²SCAN+rVV10 had errors of −31 to +145% (8 values) in HfO2 and its alloys and −11 to +27% (6 values) in ZrO2 and its alloys."], "members": [{"member": "1%", "r²SCAN+rVV10": 23.3, "r²SCAN": 23.7, "PBEsol": 23.9, "LDA": 22.3}, {"member": "2%", "r²SCAN+rVV10": 22.6, "r²SCAN": 23.0, "PBEsol": 23.3, "LDA": 21.8}, {"member": "3%", "r²SCAN+rVV10": 22.2, "r²SCAN": 22.6, "PBEsol": 23.0, "LDA": 21.5}], "agreement": {"margin": 0.2, "all methods": {"on_each_member's_sign": {"agree": 3, "disagree": 0}, "on_each_pair's_order": {"agree": 3, "disagree": 0}}, "r²SCAN against r²SCAN+rVV10": {"on_each_member's_sign": {"agree": 3, "disagree": 0}, "on_each_pair's_order": {"agree": 3, "disagree": 0}, "mean_difference": 0.4, "mean_absolute_difference_as_percent_of_the_mean_size": 1.8, "mean_absolute_difference_in_changes_between_members_as_percent_of_their_mean_size": 0.0}, "PBEsol against r²SCAN+rVV10": {"on_each_member's_sign": {"agree": 3, "disagree": 0}, "on_each_pair's_order": {"agree": 3, "disagree": 0}, "mean_difference": 0.7, "mean_absolute_difference_as_percent_of_the_mean_size": 3.1, "mean_absolute_difference_in_changes_between_members_as_percent_of_their_mean_size": 18.2}, "LDA against r²SCAN+rVV10": {"on_each_member's_sign": {"agree": 3, "disagree": 0}, "on_each_pair's_order": {"agree": 3, "disagree": 0}, "mean_difference": -0.833, "mean_absolute_difference_as_percent_of_the_mean_size": 3.7, "mean_absolute_difference_in_changes_between_members_as_percent_of_their_mean_size": 27.3}}}]}